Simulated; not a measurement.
{"property": "migration barrier of a dopant or an impurity", "host": "HfO2", "host_structure": "monoclinic", "guest": "S", "defect": "interstitial S", "charge": 2, "unpaired_electrons": 0, "choice_of_charge": "A rough first look in r²SCAN tried the charges +2, 0 and −2. This one was taken as the lowest of those over part of the gap. It needn't be the stable one at a given Fermi level.", "definition": "The highest point of the lowest path that was found on which the guest can travel without end in at least one direction, counted from the defect's lowest form (a form is a relaxed local minimum), at a fixed charge and spin. As for diffusion in equilibrium, the path needn't pass through that form, though a guest that starts there has to get out of it first. The guest may take a host atom's site while that atom stays beside it (within 3.3 Å for the lowest form, unless the path has a lower one, and about 4.7 Å on the way, or 0.3 Å more in the larger cell). It leaves out the energy to form the defect, and any trapping at others.", "method": "Plane-wave PAW DFT in our DFT code, on the host's r²SCAN lattice, with the supercell fixed and all atoms free. Forms were relaxed from many starts and joined by climbing-image elastic bands, in r²SCAN at 420 eV, in 96 sites with one mean-value k-point. The search then went on from its low forms and hops in 240 sites with the Γ point. In all it took 142 relaxations and 120 bands in r²SCAN. r²SCAN's barrier is from single points on the deciding structures, at 520 eV with one mean-value k-point. HSE06's adds to each of those the change from r²SCAN to HSE06 in the 96-site cell, where both relaxed the forms and the bands. HSE06 had no search of its own. The barrier has no spin polarisation. Single points at 420 eV, with the searches' k-points, then tested the lowest form and the highest saddle against r²SCAN's triplet and, if that lay under 2.5 eV above, against a start with opposite spins. Warnings about magnetism can come from those. A charged cell has a uniform background, and no correction, which would nearly cancel in a barrier. There is no zero-point, thermal, spin–orbit or added dispersion term.", "known_errors": "Against measured barriers of interstitials, r²SCAN missed 13 in covalent semiconductors, mostly silicon, by 0.11 eV on average (at worst 0.75 too low); 5 of H, Li and He in TiO₂, SnO₂ and In₂O₃ by 0.42 eV on average (at worst 1.15 too low); and 10 loosely measured ones, most in nitrides, by 0.43 eV on average (at worst 1.15 too low). HSE06 did about as well. None was of a halogen or in HfO₂, ZrO₂ or Al₂O₃, and a measured barrier can include trapping or be along a harder direction. The search can miss a lower form or path. A second one, with other random starts and twice the effort, moved 3 of 97 barriers by over 0.1 eV. VASP, on the same structures, came within 0.02 eV of 18 r²SCAN barriers of closed-shell defects in hosts with a gap, on average, and 0.11 at worst.", "migration_barrier_eV": {"r2SCAN": 2.49, "HSE06": 2.51}, "r2SCAN_barrier_is_for_travel": "within the (1 0 0) plane", "directions": {"about": "These are r²SCAN's as relaxed, and those by extent count from form A. Directions and planes are in the conventional cell, and stand for their equivalents, which together may span more dimensions than one path does. All but the lowest had a lighter search, and so are upper bounds.", "r2SCAN_barriers_by_extent_of_travel_eV": {"within the (1 0 0) plane": 2.49, "in all three dimensions": 3.15}}, "path": {"about": "Structures and energies here are r²SCAN's as relaxed, before the final single points, and energies count from form A. A letter stands for all of a form's copies by symmetry, and a hop may be taken either way. Up to five of the lowest forms are listed, with those on the path. Other atoms than those named may lie well off their sites.", "forms": {"A": {"r2SCAN_energy_eV": 0.0, "is": "S between the sites. Nearest to the guest are 2 O at 1.66 to 1.70 Å."}, "B": {"r2SCAN_energy_eV": 0.96, "is": "S between the sites. Nearest to the guest are 2 O at 1.63 to 1.64 Å."}, "C": {"r2SCAN_energy_eV": 1.31, "is": "S between the sites, with a displaced Hf atom 2.6 Å from it. Nearest to the guest are 2 O at 1.59 to 1.62 Å."}, "D": {"r2SCAN_energy_eV": 1.37, "is": "S between the sites, with a displaced Hf atom 2.6 Å from it. Nearest to the guest are 2 O at 1.61 to 1.64 Å."}, "E": {"r2SCAN_energy_eV": 1.43, "is": "S between the sites, with a displaced Hf atom 2.5 Å from it. Nearest to the guest are 2 O at 1.61 to 1.63 Å."}}, "hops": [{"hop": 1, "between": ["A", "E"], "largest_moves": "S by 2.0 Å and Hf by 1.5 Å", "r2SCAN_energies_along_it_eV": [0.0, 0.08, 1.5, 2.49, 2.39, 1.84, 1.61, 1.43], "is_the_highest": true}, {"hop": 2, "between": ["D", "E"], "largest_moves": "S by 1.0 Å", "r2SCAN_energies_along_it_eV": [1.37, 1.61, 2.44, 1.71, 1.43]}, {"hop": 3, "between": ["B", "D"], "largest_moves": "S by 1.9 Å and Hf by 1.4 Å", "r2SCAN_energies_along_it_eV": [0.96, 1.49, 1.72, 2.37, 2.07, 2.04, 1.76, 1.37]}, {"hop": 4, "between": ["B", "A"], "largest_moves": "S by 1.2 Å", "r2SCAN_energies_along_it_eV": [0.96, 1.1, 0.08, 0.07, 0.0]}], "a_sequence_of_hops_that_repeats": [1, 2, 3, 4], "at_the_highest_saddle": "Nearest to the guest are 2 O at 1.61 to 1.62 Å."}, "r2SCAN_as_relaxed_by_sites_in_the_supercell_eV": {"96": 2.52, "240": 2.49, "96, for the larger cell's form and saddle": 2.49}, "structures": {"about": "The cells are the host's r²SCAN ones. The atoms are those within 4.5 Å of the guest, in Å from it, as r²SCAN relaxed them. The saddle needn't lie beside the lowest form.", "space_group": "P2_1/c (14)", "conventional_cell_ang": [[5.114, 0.0, 0.0], [0.0, 5.182, 0.0], [-0.871, 0.0, 5.223]], "supercell_ang": [[-3.373, 10.363, -10.446], [3.373, 10.363, 10.446], [14.471, 0.0, 5.223]], "lowest_form": ["S 0.00 0.00 0.00", "O 0.32 1.50 -0.63", "O -0.06 -0.86 -1.47", "O -0.02 0.88 2.02", "O -0.54 -1.93 1.07", "Hf 1.98 0.05 -1.43", "Hf -1.79 -0.29 1.77", "O -2.42 1.23 0.33", "O 2.44 -1.43 0.03", "Hf 1.27 2.37 1.34", "O 2.77 1.17 0.26", "Hf -1.32 -2.61 -0.85", "O -2.82 -1.35 0.10", "O -1.89 1.24 -2.28", "Hf -1.39 2.80 -0.91", "O 0.96 0.75 -3.16", "Hf 1.25 -2.94 1.28", "O 1.85 -1.42 2.64", "O -0.49 3.37 0.95", "O 0.50 -3.50 -0.67", "Hf -0.82 -0.26 -3.54", "O -2.29 -1.45 -2.50", "Hf -3.49 0.13 -1.31", "O -0.95 -0.95 3.60", "Hf 3.47 -0.34 1.70", "O 2.35 1.25 2.89", "Hf 0.79 0.11 3.89", "O 2.79 -1.44 -2.57", "O -2.79 1.22 2.94", "O 3.34 1.26 -2.34", "O 2.27 3.80 0.08", "O -0.07 4.15 -1.62"], "highest_saddle": ["S 0.00 0.00 0.00", "O -0.41 -0.77 -1.36", "O -1.04 -0.32 1.19", "Hf 0.30 -2.18 0.89", "O 2.29 -0.27 -0.75", "Hf 1.09 0.72 -2.29", "O 1.45 -0.71 2.19", "O 1.60 2.17 -0.77", "O -1.29 2.48 0.24", "O 1.07 2.00 1.85", "Hf -2.64 1.09 0.95", "Hf 2.73 1.00 0.86", "O -0.74 1.70 -2.42", "O -1.36 -2.79 0.08", "O -3.11 -0.46 -0.49", "Hf 0.08 0.59 3.21", "O 1.45 -3.07 -0.56", "Hf -2.14 -2.08 -1.74", "O -1.68 1.63 2.79", "Hf 0.48 3.58 0.49", "O 0.17 -0.12 -3.98", "Hf 3.13 -1.97 -1.67", "Hf -1.97 3.15 -1.66", "O -2.64 -0.56 -3.10", "O -1.13 -0.88 3.85", "O 1.31 -3.29 2.11", "O 2.54 -0.56 -3.22", "O -3.53 -0.53 2.15", "O -3.61 2.06 -0.70", "O -0.80 -3.44 -2.42", "O -1.43 -3.30 2.65", "O -0.27 4.25 -1.37", "O 2.06 2.14 -3.38"]}, "warnings_in_any_run_including_those_set_aside": {"cutoff_below_recommended": "The cutoff of 420 eV is below the recommended 500 eV.", "changed_orbitals": "An atom's p, d or f electrons moved to other orbitals or atoms between two SCF runs.", "neb_end_point": "The first end point is at least 1.577 eV higher than another geometry on the same side of the energy maximum, so the barrier from this end point is underestimated.", "lost_moment": "An atom or the cell lost its initial magnetic moment."}, "run_times": ["a first look at one charge, with several r²SCAN relaxations side by side, in our DFT code (97 atoms): 648 s on 16 vCPUs (AMD EPYC).", "a stretch of the search, which is many r²SCAN relaxations and elastic bands, in our DFT code, 5 runs (97 to 241 atoms): 2,411 to 6,855 s each on 16 vCPUs (AMD EPYC).", "r²SCAN single point, in our DFT code, 2 runs (97 atoms): 38 to 42 s each on 16 vCPUs (AMD EPYC).", "r²SCAN single point, at the higher cutoff and on the finer mesh, in our DFT code, 4 runs (241 atoms): 120 to 192 s each on 16 vCPUs (AMD EPYC).", "relaxations in r²SCAN and then in HSE06, in our DFT code (97 atoms): 151 s on 16 vCPUs (AMD EPYC).", "elastic bands in r²SCAN and then in HSE06, with their ends' relaxations, in our DFT code, 3 runs (97 atoms): 899 to 1,213 s each on 16 vCPUs (AMD EPYC).", "HSE06 single point, in our DFT code (97 atoms): 132 s on 16 vCPUs (AMD EPYC).", "r²SCAN single points that test a closed shell against spin-polarised states, in our DFT code, 2 runs (97 to 241 atoms): 98 to 343 s each on 16 vCPUs (AMD EPYC).", "r²SCAN and HSE06 single points that test a closed shell against spin-polarised states, in our DFT code (97 atoms): 372 s on 16 vCPUs (AMD EPYC)."]}